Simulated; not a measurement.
{"material": "monolayer InSe on Ag(100)", "family": "contacts to monolayer semiconductors", "design": {"channel": "InSe", "contact": "Ag", "face": "(100)"}, "system": "monolayer InSe on Ag(100)", "channel": "InSe", "contact": "Ag", "contact_structure": "fcc", "contact_face": "(100)", "method": "One unstrained sheet on a slab of the contact, relaxed in r²SCAN+rVV10 by our DFT code, with 0.1 eV of Gaussian smearing, from a structure that the learned potential PET-MAD had chosen and relaxed. The free sheet's HSE06 band edges, with spin–orbit shifts from r²SCAN in VASP, are placed by the electrostatic potential at the sheet's innermost atoms. The values are the cells' weighted mean.", "check_against_measurements": {"summary": "Against published spectra of 18 monolayers on clean conductors (such as those of Bruix et al.), hole barriers were 0.20 eV off (root mean square, and 0.64 at worst), and the change from one channel to another 0.13 eV off, while three monolayer transistors' electron barriers (Xing et al. and Liu et al.) were 0.16 to 0.63 eV under the calculated ones. The change from one contact to another is much less sure: in those spectra it was 0.23 eV off, no better than predicting no change (0.20), and in devices, mostly of thicker flakes that were calculated as one sheet, it was 0.34 eV off against 0.42, a gain that rests on one laboratory's series, with only 5 of 14 large calculated changes measured at half their size or more. One more measured contact gave no result, as its relaxation didn't settle. A later comparison, with one spectrum each of MoSSe, WSSe, PtTe₂, phosphorene, arsenene and PbI₂ (such as that of Sakano et al.), was worse: their hole barriers were 0.38 eV off (0.73 for phosphorene), and a change of channel 0.41 eV, against 0.73 for predicting none. Beyond those, only the dichalcogenides of Mo and W, PtSe₂, InSe and GaSe were compared. The other properties, the metallic compounds and most of the other contacts weren't.", "properties": {"electron barrier": {"bar": "missed, with an error of 0.23 eV in a change of contact in spectra, against 0.20 for predicting no change, though it met the bar in devices and, over all the spectra, for a change of channel", "least_change_taken_as_resolved": "0.45 eV"}, "hole barrier": {"bar": "missed, with an error of 0.23 eV in a change of contact in spectra, against 0.20 for predicting no change, though it met the bar in devices and, over all the spectra, for a change of channel", "least_change_taken_as_resolved": "0.45 eV"}}, "failed": {"a barrier's change between two contacts, against spectra": "an error in a change of 0.23 eV, against a bar of 0.40 and 0.20 for predicting no change, though it beat that against devices"}}, "limits": "This is an ideal, clean and static contact to an undoped sheet, unlike a metal that is evaporated straight onto one. The free sheet's edges are moved rigidly, which leaves out the contact's screening of the gap and the mixing of their states. Barriers read from transistors can be far lower. Only pure Fe, Co and Ni have spin, and no charge density wave is looked for, though a contact's free top layer can relax into one. The sheet can shift one thin slab's work function by up to about 0.3 eV.", "caution": "Some of these results are doubtful; see the notes after them.", "definitions": "The electron barrier is the sheet's conduction edge less the Fermi level, and the hole barrier the Fermi level less its valence edge. The spacing is between the two facing planes of atoms. The work of separation parts the two without letting either relax.", "free_sheet": {"structure": "GaSe type", "lattice_A": [4.007, 4.007], "ionisation_energy_eV": 6.473, "electron_affinity_eV": 4.061}, "values": {"electron_barrier_eV": 0.099, "hole_barrier_eV": 2.313, "work_function_of_slab_underside_eV": 4.307, "vacuum_level_change_on_adding_sheet_eV": -0.073, "rigid_work_of_separation_J_per_m2": 0.59, "spacing_between_outer_planes_A": 2.624}, "cells": [{"contact_thickness": "5 planes", "contact_strains": [0.0216, -0.017], "area_A2": 41.72, "weight": 0.5, "values": {"electron_barrier_eV": 0.092, "hole_barrier_eV": 2.32, "work_function_of_slab_underside_eV": 4.304, "vacuum_level_change_on_adding_sheet_eV": -0.076, "rigid_work_of_separation_J_per_m2": 0.578, "spacing_between_outer_planes_A": 2.648}, "largest_force_eV_per_A": 0.029, "structure_from_learned_potential": {"cell_A": [[4.007, 0.0, 0.0], [-2.004, 10.411, 0.0], [0.0, 0.0, 30.254]], "symbols": ["In", "In", "Se", "Se", "In", "In", "Se", "Se", "In", "In", "Se", "Se", "Ag", "Ag", "Ag", "Ag", "Ag", "Ag", "Ag", "Ag", "Ag", "Ag", "Ag", "Ag", "Ag", "Ag", "Ag", "Ag", "Ag", "Ag", "Ag", "Ag", "Ag", "Ag", "Ag", "Ag", "Ag"], "positions_A": [[0.974, 9.763, 21.986], [0.99, 9.727, 19.162], [0.964, 12.078, 23.254], [0.981, 12.031, 17.793], [2.967, 13.231, 21.972], [2.989, 13.198, 19.139], [2.968, 15.546, 23.241], [2.989, 15.511, 17.772], [0.964, 16.698, 21.962], [0.998, 16.663, 19.134], [0.973, 19.006, 23.249], [1.009, 18.99, 17.806], [2.005, 2.084, 15.204], [0.008, 0.003, 15.211], [1.999, 6.251, 15.205], [-0.001, 4.162, 15.201], [0.004, 8.33, 15.203], [0.0, 2.082, 13.181], [2.004, 0.0, 13.181], [0.0, 6.246, 13.181], [2.004, 4.164, 13.181], [2.004, 8.329, 13.181], [2.004, 2.082, 11.102], [0.0, 0.0, 11.102], [2.004, 6.246, 11.102], [0.0, 4.164, 11.102], [0.0, 8.329, 11.102], [0.0, 2.082, 9.023], [2.004, 0.0, 9.023], [0.0, 6.246, 9.023], [2.004, 4.164, 9.023], [2.004, 8.329, 9.023], [2.004, 2.082, 7.0], [0.0, 0.0, 7.0], [2.004, 6.246, 7.0], [0.0, 4.164, 7.0], [0.0, 8.329, 7.0]]}, "structure_after_dft": {"cell_A": [[4.007, 0.0, 0.0], [-2.004, 10.411, 0.0], [0.0, 0.0, 30.254]], "symbols": ["In", "In", "Se", "Se", "In", "In", "Se", "Se", "In", "In", "Se", "Se", "Ag", "Ag", "Ag", "Ag", "Ag", "Ag", "Ag", "Ag", "Ag", "Ag", "Ag", "Ag", "Ag", "Ag", "Ag", "Ag", "Ag", "Ag", "Ag", "Ag", "Ag", "Ag", "Ag", "Ag", "Ag"], "positions_A": [[0.998, 9.736, 21.92], [0.963, 9.746, 19.133], [0.979, 12.05, 23.188], [0.958, 12.061, 17.806], [2.981, 13.207, 21.914], [2.966, 13.226, 19.126], [2.983, 15.518, 23.19], [2.98, 15.532, 17.781], [0.979, 16.673, 21.914], [0.985, 16.679, 19.123], [0.995, 18.987, 23.189], [0.979, 19.001, 17.809], [2.0, 2.082, 15.152], [0.005, 0.002, 15.145], [2.002, 6.246, 15.147], [-0.009, 4.165, 15.152], [0.005, 8.326, 15.156], [0.0, 2.082, 13.144], [2.004, 0.0, 13.144], [0.0, 6.246, 13.144], [2.004, 4.164, 13.144], [2.004, 8.329, 13.144], [2.004, 2.082, 11.105], [0.0, 0.0, 11.105], [2.004, 6.246, 11.105], [0.0, 4.164, 11.105], [0.0, 8.329, 11.105], [0.0, 2.082, 9.073], [2.004, 0.0, 9.073], [0.0, 6.246, 9.073], [2.004, 4.164, 9.073], [2.004, 8.329, 9.073], [2.004, 2.082, 7.074], [0.0, 0.0, 7.074], [2.004, 6.246, 7.074], [0.0, 4.164, 7.074], [0.0, 8.329, 7.074]]}}, {"contact_thickness": "6 planes", "contact_strains": [0.0216, -0.017], "area_A2": 41.72, "weight": 0.5, "values": {"electron_barrier_eV": 0.105, "hole_barrier_eV": 2.307, "work_function_of_slab_underside_eV": 4.31, "vacuum_level_change_on_adding_sheet_eV": -0.069, "rigid_work_of_separation_J_per_m2": 0.602, "spacing_between_outer_planes_A": 2.6}, "largest_force_eV_per_A": 0.022, "structure_from_learned_potential": {"cell_A": [[4.007, 0.0, 0.0], [-2.004, 10.411, 0.0], [0.0, 0.0, 32.34]], "symbols": ["In", "In", "Se", "Se", "In", "In", "Se", "Se", "In", "In", "Se", "Se", "Ag", "Ag", "Ag", "Ag", "Ag", "Ag", "Ag", "Ag", "Ag", "Ag", "Ag", "Ag", "Ag", "Ag", "Ag", "Ag", "Ag", "Ag", "Ag", "Ag", "Ag", "Ag", "Ag", "Ag", "Ag", "Ag", "Ag", "Ag", "Ag", "Ag"], "positions_A": [[0.972, 9.755, 24.072], [0.989, 9.72, 21.248], [0.962, 12.069, 25.34], [0.979, 12.023, 19.878], [2.965, 13.222, 24.056], [2.986, 13.189, 21.223], [2.966, 15.536, 25.328], [2.987, 15.504, 19.858], [0.962, 16.689, 24.049], [0.997, 16.654, 21.221], [0.971, 18.997, 25.334], [1.008, 18.982, 19.894], [2.004, 2.084, 17.289], [0.008, 0.002, 17.296], [1.999, 6.251, 17.29], [-0.002, 4.163, 17.286], [0.004, 8.33, 17.289], [0.0, 2.082, 15.266], [2.004, 0.0, 15.266], [0.0, 6.246, 15.266], [2.004, 4.164, 15.266], [2.004, 8.329, 15.266], [2.004, 2.082, 13.185], [0.0, 0.0, 13.185], [2.004, 6.246, 13.185], [0.0, 4.164, 13.185], [0.0, 8.329, 13.185], [0.0, 2.082, 11.11], [2.004, 0.0, 11.11], [0.0, 6.246, 11.11], [2.004, 4.164, 11.11], [2.004, 8.329, 11.11], [2.004, 2.082, 9.027], [0.0, 0.0, 9.027], [2.004, 6.246, 9.027], [0.0, 4.164, 9.027], [0.0, 8.329, 9.027], [0.0, 2.082, 7.0], [2.004, 0.0, 7.0], [0.0, 6.246, 7.0], [2.004, 4.164, 7.0], [2.004, 8.329, 7.0]]}, "structure_after_dft": {"cell_A": [[4.007, 0.0, 0.0], [-2.004, 10.411, 0.0], [0.0, 0.0, 32.34]], "symbols": ["In", "In", "Se", "Se", "In", "In", "Se", "Se", "In", "In", "Se", "Se", "Ag", "Ag", "Ag", "Ag", "Ag", "Ag", "Ag", "Ag", "Ag", "Ag", "Ag", "Ag", "Ag", "Ag", "Ag", "Ag", "Ag", "Ag", "Ag", "Ag", "Ag", "Ag", "Ag", "Ag", "Ag", "Ag", "Ag", "Ag", "Ag", "Ag"], "positions_A": [[0.994, 9.726, 23.971], [0.961, 9.742, 21.181], [0.982, 12.041, 25.237], [0.962, 12.052, 19.84], [2.985, 13.196, 23.961], [2.97, 13.219, 21.168], [2.986, 15.509, 25.234], [2.971, 15.526, 19.816], [0.983, 16.665, 23.959], [0.978, 16.677, 21.165], [0.991, 18.976, 25.238], [0.978, 18.999, 19.844], [1.995, 2.081, 17.232], [0.005, 0.002, 17.234], [2.003, 6.249, 17.232], [-0.012, 4.163, 17.233], [0.008, 8.328, 17.235], [0.0, 2.082, 15.226], [2.004, 0.0, 15.226], [0.0, 6.246, 15.226], [2.004, 4.164, 15.226], [2.004, 8.329, 15.226], [2.004, 2.082, 13.186], [0.0, 0.0, 13.186], [2.004, 6.246, 13.186], [0.0, 4.164, 13.186], [0.0, 8.329, 13.186], [0.0, 2.082, 11.154], [2.004, 0.0, 11.154], [0.0, 6.246, 11.154], [2.004, 4.164, 11.154], [2.004, 8.329, 11.154], [2.004, 2.082, 9.122], [0.0, 0.0, 9.122], [2.004, 6.246, 9.122], [0.0, 4.164, 9.122], [0.0, 8.329, 9.122], [0.0, 2.082, 7.12], [2.004, 0.0, 7.12], [0.0, 6.246, 7.12], [2.004, 4.164, 7.12], [2.004, 8.329, 7.12]]}}], "notes_on_the_results": {"notes": ["in the slab's own method the sheet's conduction edge lies at −0.05 eV from the Fermi level, so with 0.1 eV of smearing electrons enter that band and hold the Fermi level there; the electron barrier uses HSE06's edge with its spin–orbit shift, which lies at +0.15 eV from that one", "some of the sheet's atoms lie about a bond's length from the contact's, so mixed states may lie in its gap"]}, "run_times": ["starting structure from the learned potential PET-MAD, 2 runs (37 to 42 atoms): 36 to 37 s each on 16 vCPUs (AMD EPYC).", "r²SCAN+rVV10 relaxation in our DFT code, 2 runs (37 to 42 atoms): 129 to 143 s each on 16 vCPUs (AMD EPYC).", "r²SCAN+rVV10 single point in our DFT code, 2 runs (37 to 42 atoms): 302 to 397 s each on 16 vCPUs (Intel Xeon).", "r²SCAN+rVV10 single points on the whole and its two parts in our DFT code, 2 runs (37 to 42 atoms): 170 to 389 s each on 16 vCPUs (Intel Xeon)."]}